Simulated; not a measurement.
{"formula": "In3S4", "space_group": "P-43m", "property": "relaxed structure and formation energy", "method": {"name": "r²SCAN+rVV10", "program": "dft"}, "notes": ["A learned potential took the relaxation's first steps, and DFT finished it. No distortion of lower symmetry was looked for, except any that an order of spins or orbitals brings, so the crystal may be unstable against one.", "The hull is built from a list of measured and predicted phases of these elements, in the same method. Most of those were relaxed by a learned potential and then loosely by DFT, which in a few left the potential's cell as it was.", "The states at the Fermi level are averaged over about 0.1 eV.", "The formation energy is relative to fcc In and orthorhombic S₈."], "caution": "Some of these results are doubtful; see the notes after them.", "values": {"formation_energy_eV_per_atom": -0.596, "energy_above_hull_meV_per_atom": 157, "cohesive_energy_eV_per_atom": 3.49, "band_gap_eV": 0.0, "states_at_fermi_level_per_eV_per_atom": 0.33, "unenhanced_sommerfeld_coefficient_mJ_per_K2_per_mol_of_atoms": 0.78, "density_g_per_cm3": 4.14, "volume_Å3_per_atom": 27.08, "magnetic_order": "none", "dimensions_of_bonding": 3, "is_polar": false, "nearest_neighbours_Å": {"In–S": 2.53}, "neighbours": {"In": "4 S at 2.53 Å [InS₄ tetrahedron, angles 107 to 115°]", "S": "3 In at 2.53 Å"}, "lowest_mixture_of_other_formulas": [{"formula": "In2S3", "space_group": "I4_1/amd", "share_of_atoms": 0.714, "formation_energy_eV_per_atom": -0.772, "structure_is_from": "the Materials Project"}, {"formula": "InS", "space_group": "Pnnm", "share_of_atoms": 0.286, "formation_energy_eV_per_atom": -0.706, "structure_is_from": "the Materials Project"}], "energy_above_that_mixture_meV_per_atom": 157}, "measured": ["Measured on In3S4 (Fd-3m): volume 22.02 Å³/atom (diffraction)."], "structure": {"cell": {"a": 5.744}, "sites": [["In", "3c", 0, 0.5, 0.5], ["S", "4e", 0.2376, 0.2376, 0.2376]], "relaxed_in": "r²SCAN+rVV10", "before_relaxation": {"source": "a calculated one from the Alexandria database", "space_group": "P-43m", "cell": {"a": 5.845}, "sites": [["In", "3c", 0, 0.5, 0.5], ["S", "4e", 0.2411, 0.2411, 0.2411]]}}, "notes_on_the_results": {"notes": ["Through its 4 S, In shares corners with 8 In (In–S–In 107°).", "Another structure of this formula, one from Alexandria in space group R-3m, lies 113 meV per atom below the crystal. That structure has a formation energy of −0.710 eV per atom and 22.2 Å³ per atom, and is listed with 7 atoms in its primitive cell. On its own mesh of k-points, that structure's gap is zero in r²SCAN+rVV10.", "No moments survive from a start with parallel spins."], "on_the_method": {"known_error": "On compounds with a large volume per atom in our tests, it missed measured formation enthalpies by 0.06 eV per atom and volumes by 1.7% on average. Its competing phases and elements may have used any of our builds. Put on one zero, their energies agreed within 0.13 meV per atom in nine of ten, but about one magnetic run in fifty ended in another state."}}, "run_times": {"relaxation_and_ground_state": ["The learned potential PET-MAD, first guess at the structure, which DFT may not use (7 atoms): 12 s on 4 vCPUs (Intel Xeon).", "r²SCAN+rVV10 single point, 4 runs (7 atoms): from 8 s (256 k-points, light settings) to 14 s (256 k-points, spin-polarised, light settings) on 4 vCPUs (Intel Xeon), summing to 45 s.", "r²SCAN+rVV10 relaxation (7 atoms, 256 k-points, 4 steps): 16 s on 4 vCPUs (Intel Xeon).", "r²SCAN+rVV10 single point with band energies (7 atoms, 256 k-points, bands at 55 k-points): 35 s on 4 vCPUs (Intel Xeon).", "Together these used 7.2 vCPU-minutes."]}}